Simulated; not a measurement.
{"step": "HF* + O* → OH* + F*", "face": "Cu(111)", "about": "Part of a network of reactions for the thermal atomic layer deposition of Cu on itself. The slab was cut from the crystal at rev-vdW-DF2's lattice (a = 3.608 Å), and is 6.2 Å thick, with its lowest 50% of atoms held. In rev-vdW-DF2's tests of this slab with Cl, CO and an adatom, a finer k-mesh than the energies' moved an energy of adsorption by up to 0.02 eV (1.4%), a wider cell (where the site was the same) by 0.03 eV (2.2%), and more held layers by 0.04 eV (3.0%), where the percentages are of those energies' mean size.", "method": "Plane-wave PAW DFT in our DFT code. rev-vdW-DF2 made the structures and vibrations, from starts that learned potentials proposed, and r²SCAN+rVV10, optB88-vdW and RPBE are single points on those structures. optB88-vdW is close kin to rev-vdW-DF2, so their agreement shows little, and RPBE has no dispersion, so it binds large fragments too weakly. A star marks what is adsorbed. Each fragment is alone in its cell on a clean face, where a film that grows is crowded and rough. Energies are electronic, with no zero-point energy unless they say so. The slab is Cu64, with its lowest 32 atoms held, in a cell of 0.90 nm² by 22.5 Å, with a dipole correction. Its k-mesh is 2×2 shifted for structures and 4×4 shifted for energies, which are extrapolated from a Gaussian smearing of 0.2 eV. Each energy had a search for lower electronic states. rev-vdW-DF2's also tested for a magnet, and the other methods have spin only where it found one. Wavenumbers are with the slab held still, so by the reduced mass the stretch of a bond to one of its atoms is too low, by up to about half where that atom is much the lighter. Reactants and products are each at their lowest found, and apart, from runs that aren't among those timed here. Atoms count as bonded within 1.22 times the sum of their covalent radii plus 0.1 Å, and hollows of different stacking aren't told apart.", "search": "The learned potential PET-MAD began 18 scans and 40 guesses with the bonds half made, and refined the lowest. DFT tried 1 of the lowest paths, and a lower one may exist. Moves between sites and conformers are taken to be faster than the step. One calculator jumped between all these structures, which is the likely cause of any warning on its trajectory's energy.", "known_errors": ["Against 15 barriers of small molecules on Ru, Rh, Ir and NiAl, derived from measurements (three are those of functionals that match molecular beams, one of them RPBE), the mean absolute error was 0.41 eV (46% of the mean size) in rev-vdW-DF2, 0.50 (55%) in r²SCAN+rVV10, 0.35 (39%) in optB88-vdW and 0.16 (18%) in RPBE. On average rev-vdW-DF2 put the 7 from the gas 0.56 eV (77%) too low, the 5 splittings on the surface 0.29 eV (31%) too low and the 3 recombinations 0.28 eV (22%) too high. In rev-vdW-DF2, 29 differences between them of over 0.2 eV (0.87 on average) were 58% off, and 86% had the right sign. So rev-vdW-DF2 missed our pass mark (0.2 eV and 25%, with differences under 50% off and 85% right in sign). RPBE met it. Trends between faces are barely tested. No measured case had a halogen, a precursor or a large ligand, or was on Mo or a silicide.", "A random 162 steps were searched again on PET-MAD alone, about three times as hard and from another seed. In rev-vdW-DF2 its top was over 0.1 eV lower (about 14% of a typical barrier) in 24, and that much higher in 11. Only 10 of the lower ones were converged saddles that lead to the products, and those were at most 0.5 eV lower.", "As a test of the program alone, VASP made r²SCAN+rVV10 single points on the same structures for 1099 steps of smaller fragments without spin. Its barriers differed from our DFT code's by a mean 0.004 eV (0.6% of their mean size), and by at most 0.03."], "outcome": "The top is a saddle that was converged on DFT's forces, with a negative curvature along its mode. DFT relaxations from its two sides gave the structures before and after it. Those could stop at 0.05 eV/Å, so either may be a shelf and no true minimum.", "top_above_the_reactants_eV": {"rev-vdW-DF2": -0.18, "r²SCAN+rVV10": -0.27, "optB88-vdW": -0.19, "RPBE": 0.01, "range": "0.28 eV, 172% of their mean size (0.09 eV without RPBE)"}, "reaction_energy_eV": {"rev-vdW-DF2": -0.8, "r²SCAN+rVV10": -1.12, "optB88-vdW": -0.83, "RPBE": -0.46, "range": "0.66 eV, 82% of their mean size (0.32 eV without RPBE)", "signs": "agree"}, "rates": {"about": "By transition-state theory, at kT/h over the highest in free energy of the top and the two sides, with no tunnelling, diffusion or count of equivalent paths. Where two fragments meet, a constant is per site, and is to be multiplied by both coverages. The adsorbate's atoms vibrate harmonically on a rigid slab, with imaginary modes and those under 50 cm⁻¹ raised to that, which understates the entropy of what is loosely bound.", "°C": [200, 300, 400], "forward": {"rev-vdW-DF2_zero_point_change_to_the_top_eV": -0.05, "rev-vdW-DF2_prefactor_over_the_top_at_300_°C_per_s": "1.9e+11", "log10_rate_constant_per_s": {"rev-vdW-DF2": [13.0, 13.1, 12.9], "r²SCAN+rVV10": [13.0, 13.1, 13.1], "optB88-vdW": [13.0, 13.1, 13.0], "RPBE": [11.7, 11.6, 11.5], "range": [1.3, 1.5, 1.6], "range_without_RPBE": [0.0, 0.0, 0.2]}}, "backward": {"rev-vdW-DF2_zero_point_change_to_the_top_eV": -0.1, "rev-vdW-DF2_prefactor_over_the_top_at_300_°C_per_s": "7.6e+12", "log10_rate_constant_per_s": {"rev-vdW-DF2": [6.6, 8.1, 9.0], "r²SCAN+rVV10": [3.2, 5.3, 6.8], "optB88-vdW": [6.3, 7.9, 8.8], "RPBE": [8.9, 9.6, 10.1], "range": [5.7, 4.3, 3.3], "range_without_RPBE": [3.4, 2.8, 2.2]}}}, "in_rev-vdW-DF2": {"apart": {"HF*": "no bond to the slab", "O*": "O to 3 Cu", "F*": "F to 3 Cu", "OH*": "O to 3 Cu"}, "along_the_path": {"before": {"eV_against_the_top_on_the_structures_mesh": -0.27, "parting_F1–H2_Å": 1.03, "forming_H2–O3_Å": 1.43, "bonded": "F to 1 Cu; O to 3 Cu"}, "top": {"eV_against_the_top_on_the_structures_mesh": 0.0, "parting_F1–H2_Å": 1.16, "forming_H2–O3_Å": 1.22, "bonded": "F to 1 Cu; O to 3 Cu"}, "after": {"eV_against_the_top_on_the_structures_mesh": -0.64, "parting_F1–H2_Å": 2.9, "forming_H2–O3_Å": 0.97, "bonded": "F to 2 Cu; O to 3 Cu"}}, "at_the_top": {"bonds_to_the_slab_Å": {"F1–Cu(s)": [2.21], "O3–Cu(s)": [1.91, 1.91, 2.12]}, "own_bonds_Å": {"F1–H2": 1.16, "H2–O3": 1.22}, "bader_charge_e": -1.15, "bader_charges_e": {"F1": -0.73, "H2": 0.65, "O3": -1.07}, "work_function_eV": {"clean": 5.02, "with_it": 5.58}, "d_band_centre_of_the_bonded_atoms_when_clean_eV": -2.44, "largest_move_of_a_slab_atom_Å": 0.14, "wavenumbers_cm-1": "492i 35 120 341 364 446 679 1139 1411", "structure_Å": "F1 0.00 0.00 2.20; H2 -1.00 -0.53 1.97; O3 -1.89 -0.99 1.27; Cu(s) -0.41 -0.12 0.03; Cu(s) -1.74 -2.46 0.08; Cu(s) -3.09 -0.09 0.09"}}, "notes": ["In rev-vdW-DF2, r²SCAN+rVV10, optB88-vdW the top lies below the reactants or the products, so the barrier is only the rise to the higher of those."], "notes_on_the_results": {"doubts": ["The minimum just before the top, with the reactants side by side, lies 0.44 eV below them apart, so the barrier from there is that much higher."]}, "run_times": ["a search for a fragment's poses with the learned potential PET-MAD (66 atoms): 140 s on 16 vCPUs (Intel Xeon).", "a search for a step's saddles with the learned potential PET-MAD (67 atoms): 697 s on 16 vCPUs (AMD EPYC).", "rev-vdW-DF2 search for a saddle and its ends in our DFT code, with the learned potential PET-MAD choosing the steps (67 atoms): 3,338 s on 16 vCPUs (Intel Xeon).", "rev-vdW-DF2 relaxation of a slab in our DFT code (64 atoms): 33 s on 16 vCPUs (AMD EPYC).", "rev-vdW-DF2 single point on a slab in our DFT code, with a search for lower electronic states, 3 runs (64 to 67 atoms): 61 to 389 s each on 16 vCPUs (AMD EPYC, Intel Xeon).", "r²SCAN+rVV10 single point on a slab in our DFT code, with a search for lower electronic states, 2 runs (64 to 67 atoms): 156 to 296 s each on 16 vCPUs (AMD EPYC, Intel Xeon).", "optB88-vdW single point on a slab in our DFT code, with a search for lower electronic states, 2 runs (64 to 67 atoms): 51 to 69 s each on 16 vCPUs (AMD EPYC).", "RPBE single point on a slab in our DFT code, with a search for lower electronic states, 2 runs (64 to 67 atoms): 42 to 59 s each on 16 vCPUs (AMD EPYC).", "rev-vdW-DF2 force constants of an adsorbate by finite differences in our DFT code (67 atoms): 415 s on 16 vCPUs (Intel Xeon)."]}